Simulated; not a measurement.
{"material": "amorphous SiO₂/largely crystalline HfO₂ with an oxide layer of 50% Sm and 50% V", "family": "dipole layers between amorphous silica and largely crystalline hafnia", "design": {"dopant": "Sm", "codopant": "V", "share": 50}, "added_cations_1e14_per_cm2": {"Sm": 3.63, "V": 3.63}, "method": "Learned potentials made this structure. NEP89 quenched the two films, and PET-MAD relaxed them, and then, with every mass set to 25 u, melted the middle of the stack at 5000 K, held it at 3200 K for 4.5 ps, cooled it to 1400 K in 9 ps and then to 100 K, and relaxed it. r²SCAN in our DFT code at 500 eV (PAW, Γ point, dipole correction) then relaxed it for up to 12 steps, towards 0.12 eV/Å. Atoms tagged 0 stayed where the potentials put them, and those tagged 2 moved as one body. The undoped stacks' and crystalline oxides' values were calculated beforehand in our DFT code, with the same PAW files. A threshold shift is the vacuum step of a blank, which is the same stack with a layer of HfO₂, less this stack's. The learned potential is poor for open 4f shells, so it melted Y in place of Sm, and only the DFT relaxation tells the two apart. There Sm is trivalent, with its 4f electrons held in the core, so their levels are left out of the gap.", "check_against_measurements": "This method missed its check: for six elements, differences between mean shifts were 0.32 V off, where 0.25 was allowed and predicting no change gives 0.44. That supports a large change's direction, and not its size. The other quantities are unchecked. No measured shift was compared for Sm. No measured shift was compared for V.", "limits": "There is no silicon channel, gate metal or fixed charge, and the layer was put at the interface by hand. The potentials have no explicit long-range electrostatics. PET-MAD's energies favour large dipoles more than r²SCAN's do, so it probably exaggerates differences between layers. The slab's free faces can set its gap. The melt's height is fixed by an assumed volume for each oxide, which the added thickness mostly repeats.", "note": "This is one small glass. Its step scatters from glass to glass by 0.6 to 1.2 V, depending on the layer, so only the mean of many is a prediction. A state's shares are as our DFT code divides it among the atoms, and another division would give other shares.", "caution": "Some of these results are doubtful; see the notes after them.", "zero_of_the_shifts": "The blank only adds HfO₂ to HfO₂, which should shift nothing, yet its vacuum step lies 0.26 ± 0.05 V from that of the stack with no layer, for an unknown cause. So the zero of these shifts is unsure by about that much, and those from the blank were mostly more negative than the measured ones. This layer's mean shift is negative from the blank and positive from the stack with no layer, so the calculation doesn't show which way it moves a threshold.", "threshold_shift_of_all_cells_V": {"mean": -0.241, "standard_error": 0.066, "cells": 127, "mean_from_the_stack_with_no_layer": 0.026}, "r2SCAN": {"vacuum_step_hafnia_less_silica_eV": -1.167, "slab_gap_eV": 2.412, "highest_filled_state_shares": {"Si": 0.0, "O": 0.94, "Hf": 0.05, "V": 0.0, "Sm": 0.0}, "lowest_empty_state_shares": {"Si": 0.01, "O": 0.26, "Hf": 0.0, "V": 0.71, "Sm": 0.01}, "threshold_shift_V": -0.1, "largest_force_left_eV_per_angstrom": 0.648, "dopants": {"Sm": {"effective_coordination_number": 5.43, "oxygen_bond_angstrom": 2.324, "share_of_its_oxygens_on_Si": 0.19, "share_of_its_oxygens_on_Hf": 0.62}, "V": {"effective_coordination_number": 3.58, "oxygen_bond_angstrom": 1.718, "share_of_its_oxygens_on_Si": 0.2, "share_of_its_oxygens_on_Hf": 0.33}}, "Si_O_Si_bridges": 45, "oxygens_on_one_Si": 6, "O_O_bonds": 0}, "structure_from_the_learned_potentials": {"cell_angstrom": [10.5, 10.5, 30.0], "elements": "Si O Si O O O O O O Si O O Si O O O Si O O O Si O O O Si O O O O O Si O Si Si Si Si Si Si O O O O O Si Si O O O Si O O Si O Si Si O O Si O Si O O O O Si O O O O O Si O O O O Hf O O O O Hf O O Hf O Hf Hf O O O O O Hf O Hf O Hf O Hf Hf Hf O Hf O Hf O Hf O Hf O O Hf O O Hf O Hf O O O O O O Hf Hf Hf Hf O O O O Hf O O O O O O O O O Hf O O V O O O O O O O V O Sm V V O O Sm O O Sm Sm O O O O", "tags": "110101100111101110000000111110101111000111001001001010011001101110010001122221121222121211112112111212122211222112112211121112211222222211112212111111111111111111111111", "positions_angstrom": [[8.257, 5.137, 11.552], [7.88, 2.451, 13.507], [9.562, 9.841, 6.744], [10.319, 7.392, 12.309], [8.583, 8.67, 6.136], [9.437, 4.109, 11.06], [0.168, 1.669, 11.608], [3.155, 3.699, 8.299], [9.185, 4.072, 6.039], [3.732, 5.889, 11.639], [2.539, 0.744, 12.687], [2.027, 0.225, 10.158], [7.812, 7.871, 9.936], [2.905, 9.26, 8.032], [3.969, 8.954, 10.475], [5.535, 3.334, 9.965], [2.588, 9.274, 9.655], [1.441, 1.63, 7.735], [7.373, 2.01, 6.218], [2.531, 6.176, 7.749], [7.741, 3.559, 6.67], [5.068, 5.57, 8.029], [2.299, 7.861, 5.808], [6.284, 1.317, 8.49], [1.366, 0.536, 11.641], [1.308, 3.245, 10.039], [9.254, 8.585, 10.196], [4.206, 4.396, 12.128], [7.35, 0.111, 12.747], [8.574, 0.166, 7.761], [6.771, 9.365, 13.623], [7.752, 3.458, 8.326], [5.185, 8.408, 11.4], [6.842, 2.547, 9.383], [5.479, 3.605, 11.58], [7.151, 1.622, 12.278], [7.122, 0.737, 7.234], [2.515, 6.272, 6.131], [0.587, 4.054, 7.754], [0.457, 9.735, 12.006], [5.605, 2.16, 12.338], [3.318, 5.677, 10.095], [2.121, 0.061, 5.83], [1.067, 1.28, 6.166], [9.089, 7.168, 13.419], [4.037, 5.784, 5.654], [10.129, 0.573, 5.831], [1.397, 8.211, 10.111], [3.575, 5.255, 8.583], [0.416, 9.106, 7.256], [6.861, 4.404, 11.818], [7.108, 8.424, 6.835], [8.627, 5.679, 13.033], [5.492, 5.781, 6.468], [1.964, 9.177, 6.706], [6.634, 8.654, 10.725], [5.283, 9.104, 12.906], [1.657, 3.068, 8.471], [7.347, 8.009, 8.394], [0.3, 3.25, 11.297], [8.028, 6.333, 10.464], [6.373, 9.893, 6.675], [5.07, 6.818, 11.614], [0.992, 3.855, 12.656], [0.108, 8.464, 11.083], [0.985, 2.749, 5.457], [1.237, 5.369, 5.583], [7.617, 1.926, 10.724], [6.233, 7.219, 6.202], [6.572, 4.59, 6.142], [0.334, 4.105, 6.154], [7.831, 8.163, 13.323], [8.802, 5.588, 16.563], [2.4, 8.317, 22.723], [0.637, 3.383, 24.538], [4.149, 7.203, 23.01], [5.895, 5.796, 22.524], [0.614, 6.7, 20.797], [9.297, 0.878, 15.235], [7.653, 0.576, 24.475], [6.032, 0.274, 20.364], [4.145, 3.387, 24.536], [0.644, 0.574, 24.481], [4.143, 1.952, 23.011], [6.004, 4.189, 15.752], [0.649, 7.2, 23.016], [9.123, 5.765, 20.36], [7.641, 3.386, 24.534], [5.68, 7.334, 18.411], [9.352, 1.541, 18.728], [0.697, 9.49, 20.781], [7.675, 2.346, 16.681], [9.391, 4.536, 24.111], [7.295, 4.861, 19.611], [5.866, 6.35, 20.109], [2.387, 0.54, 22.526], [9.51, 0.163, 20.452], [2.0, 2.342, 14.861], [7.817, 2.99, 19.082], [2.391, 4.535, 24.111], [0.664, 2.741, 18.986], [5.893, 3.068, 22.716], [0.567, 8.132, 19.196], [4.142, 5.827, 24.477], [0.639, 1.95, 23.009], [4.155, 8.635, 24.538], [5.976, 8.824, 17.14], [1.55, 5.063, 14.969], [5.894, 4.537, 24.105], [7.649, 8.636, 24.536], [5.9, 8.32, 22.714], [2.566, 8.533, 16.887], [2.252, 6.769, 18.672], [9.392, 5.796, 22.53], [2.625, 5.877, 20.42], [2.446, 1.595, 18.932], [9.402, 9.788, 24.107], [9.402, 8.318, 22.723], [4.265, 1.788, 20.874], [0.594, 1.609, 20.844], [7.689, 9.845, 20.75], [0.654, 8.632, 24.543], [9.506, 6.79, 18.71], [3.955, 2.996, 19.31], [2.502, 0.111, 20.342], [7.644, 1.952, 23.005], [5.902, 9.785, 24.106], [7.628, 7.016, 20.917], [8.048, 8.25, 16.813], [5.896, 0.543, 22.524], [7.64, 5.828, 24.483], [7.649, 7.203, 23.01], [4.146, 0.576, 24.48], [2.39, 3.064, 22.726], [9.398, 0.542, 22.52], [2.385, 5.792, 22.528], [5.855, 2.519, 18.552], [7.523, 1.948, 20.722], [4.128, 7.115, 20.93], [2.044, 9.302, 15.108], [0.643, 5.825, 24.488], [2.4, 9.785, 24.112], [9.635, 3.925, 19.737], [9.391, 3.07, 22.718], [8.568, 2.343, 15.112], [4.324, 9.804, 20.28], [2.638, 6.568, 12.546], [0.812, 3.562, 17.262], [6.628, 10.295, 18.256], [2.105, 4.099, 19.601], [2.068, 9.43, 18.664], [6.569, 9.596, 15.195], [9.322, 7.07, 16.794], [9.865, 7.277, 14.819], [2.343, 5.086, 17.091], [5.496, 2.931, 16.58], [1.024, 3.58, 14.39], [3.036, 6.869, 15.965], [0.53, 7.793, 17.011], [8.594, 0.022, 17.201], [9.842, 3.468, 14.96], [9.642, 9.504, 18.761], [3.375, 0.474, 14.595], [1.613, 7.257, 14.224], [4.998, 1.731, 15.528], [3.926, 3.567, 17.294], [4.232, 9.57, 16.632], [4.458, 4.831, 19.972]]}, "structure_after_r2SCAN": {"cell_angstrom": [10.5, 10.5, 30.0], "elements": "Si O Si O O O O O O Si O O Si O O O Si O O O Si O O O Si O O O O O Si O Si Si Si Si Si Si O O O O O Si Si O O O Si O O Si O Si Si O O Si O Si O O O O Si O O O O O Si O O O O Hf O O O O Hf O O Hf O Hf Hf O O O O O Hf O Hf O Hf O Hf Hf Hf O Hf O Hf O Hf O Hf O O Hf O O Hf O Hf O O O O O O Hf Hf Hf Hf O O O O Hf O O O O O O O O O Hf O O V O O O O O O O V O Sm V V O O Sm O O Sm Sm O O O O", "tags": "110101100111101110000000111110101111000111001001001010011001101110010001122221121222121211112112111212122211222112112211121112211222222211112212111111111111111111111111", "positions_angstrom": [[8.347, 5.205, 11.456], [8.206, 2.756, 13.192], [9.562, 9.841, 6.744], [10.385, 7.388, 12.118], [8.583, 8.67, 6.136], [9.54, 4.194, 11.005], [0.141, 1.684, 11.543], [3.155, 3.699, 8.299], [9.185, 4.072, 6.039], [3.853, 6.011, 11.607], [2.582, 0.954, 12.519], [2.013, 0.258, 10.083], [7.898, 7.97, 9.901], [2.905, 9.26, 8.032], [4.034, 9.083, 10.474], [5.491, 3.302, 9.964], [2.642, 9.328, 9.636], [1.441, 1.63, 7.735], [7.373, 2.01, 6.218], [2.531, 6.176, 7.749], [7.741, 3.559, 6.67], [5.068, 5.57, 8.029], [2.299, 7.861, 5.808], [6.284, 1.317, 8.49], [1.385, 0.62, 11.563], [1.352, 3.255, 10.048], [9.334, 8.726, 10.111], [4.331, 4.533, 12.157], [7.615, 0.295, 12.629], [8.574, 0.166, 7.761], [7.036, 9.524, 13.434], [7.752, 3.458, 8.326], [5.291, 8.548, 11.351], [6.817, 2.572, 9.349], [5.546, 3.69, 11.551], [7.364, 1.804, 12.191], [7.122, 0.737, 7.234], [2.515, 6.272, 6.131], [0.587, 4.054, 7.754], [0.609, 9.723, 11.989], [5.774, 2.272, 12.374], [3.418, 5.708, 10.089], [2.121, 0.061, 5.83], [1.067, 1.28, 6.166], [9.191, 7.218, 13.253], [4.037, 5.784, 5.654], [10.129, 0.573, 5.831], [1.48, 8.234, 10.043], [3.575, 5.255, 8.583], [0.416, 9.106, 7.256], [6.919, 4.515, 11.61], [7.108, 8.424, 6.835], [8.652, 5.752, 12.948], [5.492, 5.781, 6.468], [1.964, 9.177, 6.706], [6.73, 8.798, 10.666], [5.474, 9.329, 12.828], [1.657, 3.068, 8.471], [7.347, 8.009, 8.394], [0.361, 3.288, 11.335], [8.152, 6.445, 10.408], [6.373, 9.893, 6.675], [5.189, 6.959, 11.581], [1.05, 3.811, 12.709], [0.188, 8.512, 10.977], [0.985, 2.749, 5.457], [1.237, 5.369, 5.583], [7.69, 2.015, 10.614], [6.233, 7.219, 6.202], [6.572, 4.59, 6.142], [0.334, 4.105, 6.154], [7.979, 8.261, 13.077], [9.19, 5.83, 16.564], [2.974, 8.787, 22.316], [1.211, 3.853, 24.132], [4.723, 7.673, 22.603], [6.468, 6.266, 22.117], [1.204, 7.134, 20.436], [9.772, 1.472, 14.882], [8.227, 1.046, 24.068], [6.573, 0.763, 19.934], [4.719, 3.857, 24.13], [1.217, 1.044, 24.074], [4.716, 2.422, 22.605], [6.862, 4.278, 15.181], [1.223, 7.67, 22.61], [9.674, 6.141, 20.018], [8.214, 3.856, 24.127], [6.147, 7.572, 18.095], [9.968, 1.936, 18.303], [1.244, 9.952, 20.437], [8.152, 2.657, 16.538], [9.965, 5.006, 23.705], [7.865, 5.21, 19.342], [6.425, 6.679, 19.829], [2.961, 1.01, 22.12], [10.014, 0.628, 20.06], [2.715, 2.8, 14.631], [8.432, 3.397, 18.682], [2.964, 5.005, 23.705], [1.233, 3.131, 18.502], [6.466, 3.538, 22.31], [1.1, 8.593, 18.882], [4.715, 6.297, 24.071], [1.212, 2.42, 22.603], [4.729, 9.105, 24.131], [6.441, 9.127, 16.922], [1.96, 5.413, 14.614], [6.468, 5.007, 23.699], [8.222, 9.106, 24.129], [6.473, 8.79, 22.308], [3.06, 8.962, 16.57], [2.835, 7.311, 18.304], [9.966, 6.266, 22.124], [3.176, 6.32, 20.019], [3.03, 2.06, 18.48], [9.976, 10.258, 23.7], [9.976, 8.788, 22.316], [4.767, 2.234, 20.488], [1.195, 2.094, 20.378], [8.216, 10.304, 20.365], [1.227, 9.103, 24.137], [10.082, 7.224, 18.443], [4.529, 3.428, 18.907], [3.038, 0.594, 19.945], [8.218, 2.422, 22.599], [6.475, 10.255, 23.7], [8.196, 7.434, 20.516], [8.484, 8.507, 16.636], [6.47, 1.013, 22.117], [8.214, 6.298, 24.077], [8.222, 7.673, 22.604], [4.719, 1.046, 24.073], [2.964, 3.534, 22.32], [9.971, 1.013, 22.113], [2.959, 6.262, 22.121], [6.416, 2.819, 18.326], [8.218, 2.354, 20.34], [4.677, 7.542, 20.528], [2.415, 9.828, 14.9], [1.217, 6.295, 24.082], [2.974, 10.255, 23.705], [10.25, 4.364, 19.234], [9.965, 3.54, 22.311], [8.878, 2.868, 14.828], [4.861, 10.277, 19.848], [2.739, 6.786, 12.39], [1.351, 3.789, 16.607], [7.132, 10.647, 17.93], [2.647, 4.61, 18.946], [2.52, 9.948, 18.271], [7.026, 9.802, 15.004], [9.746, 7.329, 16.577], [10.002, 7.433, 14.614], [2.977, 5.534, 16.679], [6.204, 3.247, 16.262], [1.443, 3.843, 14.488], [3.502, 7.341, 15.523], [0.985, 8.065, 16.582], [9.102, 0.34, 16.759], [10.031, 4.036, 14.792], [10.16, 9.896, 18.426], [3.94, 0.84, 14.213], [1.747, 7.788, 14.001], [5.662, 1.959, 15.392], [4.714, 4.096, 16.914], [4.736, 9.915, 16.352], [4.968, 5.192, 19.739]]}, "notes_on_the_results": {"known_limit": "Where our DFT code holds a lanthanide's 4f shell in the core, it uses pslibrary's PAW files with an added f projector. That projector was set by agreement with VASP, so a repeat in VASP isn't wholly independent. "}, "run_times": ["melt and quench of 2 cells with the learned potential PET-MAD, 64 runs (168 atoms): 2,203 to 5,305 s each on 4 vCPUs (AMD EPYC, Intel Xeon).", "r²SCAN relaxation in our DFT code, 128 runs (168 atoms): 153 to 782 s each on 16 vCPUs (AMD EPYC, Intel Xeon).", "HSE06 single point in our DFT code, 4 runs (168 atoms): 536 to 917 s each on 16 vCPUs (AMD EPYC)."]}